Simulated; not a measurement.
{"formula": "La3Rh4Bi2Sb2", "space_group": "P-3m1", "property": "Mössbauer parameters", "of": {"nucleus": "121Sb"}, "method": {"name": "r²SCAN", "program": "dft", "known_error": "In our tests its isomer shifts missed 16 measured ones by 0.5 mm/s on average, and its quadrupole couplings missed 83 measured ones of various elements, three of them Sb's, by 10% in the median."}, "notes": ["The parameters are for atoms at rest. Velocities are for the γ ray of 37.13 keV. The coupling is eQVzz, for the ground level's tabulated quadrupole moment Q of −543 mb (Stone, IAEA, INDC(NDS)-0833, 2021).", "The isomer shift is against InSb, from the density at the nucleus by a straight line that is fitted to the measured shifts of 16 sites. In our tests that line put InSb itself at +0.47 mm/s, and not at zero. How well it ranks similar crystals hasn't been tested.", "Spin–orbit coupling is left out, which can move the gradients at and beside Bi and Sb. In our tests it moved some heavy elements' by next to nothing, and Bi's in Bi₂Se₃ by over half."], "values": {"sites": {"Sb": {"isomer_shift_mm_per_s": 1.52, "quadrupole_coupling_mm_per_s": -3.36, "Vzz_1e21_V_per_m2": 7.65, "asymmetry": 0, "Vzz_axis": "along c"}}}, "structure": {"cell": {"a": 4.66, "c": 14.157}, "sites": [["La", "1a", 0, 0, 0], ["La", "2c", 0, 0, 0.2764], ["Rh", "2d", "1/3", "2/3", 0.1281], ["Rh", "2d", "1/3", "2/3", 0.626], ["Bi", "2d", "1/3", "2/3", 0.4311], ["Sb", "2d", "1/3", "2/3", 0.8471]], "relaxed_in": "r²SCAN", "starting_structure": "a calculated one from the Alexandria database"}, "ground_state": {"method": "r²SCAN", "program": "dft", "energy_above_hull_meV_per_atom": 107, "magnetic_order": "none"}, "notes_on_the_results": {"notes": ["By Löwdin's projections, Sb's valence shell holds 1.49 s and 3.56 p electrons, of which the p orbital along the axis of Vzz holds 1.18 electrons, and the two across it 1.19 each on average. These counts move charge from anions to cations, so they compare only between sites with like neighbours, and to about 0.03 electron. In our tests an imbalance of under 0.2 electron followed the gradient poorly. In a few test crystals an s electron was worth about −19 mm/s of shift, and a p electron +1."]}, "run_times": {"this_property": ["r²SCAN single point with electric field gradients (11 atoms, 960 k-points): 19 s on 16 vCPUs (Intel Xeon).", "r²SCAN single point with electric field gradients (11 atoms, 432 k-points): 40 s on 4 vCPUs (Intel Xeon).", "r²SCAN single point (11 atoms, 432 k-points): 61 s on 4 vCPUs (Intel Xeon).", "Together these used 12 vCPU-minutes."]}}